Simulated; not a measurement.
{"formula": "Ba2PtAmO6", "space_group": "C2/m", "property": "effective masses", "method": {"name": "r²SCAN without spin–orbit coupling or phonons, as the bare bands' conductivity masses, averaged over each edge's carriers at 300 K", "program": "The DFT code and BoltzTraP2 26.3.1"}, "notes": ["A carrier's mass is the harmonic mean over directions.", "The distance to the next band is the least at one k-point, among the states within 0.1 eV of the edge.", "A density-of-states mass is that of one band with both spins which would hold as many carriers.", "The moments are held in their order, which a real crystal may have lost at 300 K. Another order, even of nearly the same energy, can halve or double a heavy mass.", "Values are capped at 50 mₑ. A heavier mass is only rough, and the interpolation's noise can make it far too light.", "In reality an actinide's 5f bands are much changed by spin–orbit coupling and by correlation, which are left out, so the figures for any edge that is made of them are only a rough guide.", "Coordinates of k are in the reciprocal axes of the conventional cell.", "The remaining notes are on the crystal's structure and ground state.", "Nearly all the compounds of Am from which the hull is built are copies of like elements' compounds, so a missing competing phase is likelier than usual.", "A partly filled 5f shell has several states in r²SCAN, and a calculation can end in one that is up to 0.1 eV per atom above the lowest, with another gap and another ranking of the magnetic orders. An order of the 5f electrons can distort a crystal far more here than it really does: in our tests it strained a cubic one by 3.5%. In our tests against measurement, r²SCAN bound trivalent americium too weakly, by about 0.8 eV for each Am atom, and tetravalent by 0.4. So it can make americium divalent where it really isn't.", "The ground state's moments on americium are the spins alone, without the orbital moments that spin–orbit coupling brings. In trivalent americium, the usual kind, the orbital moment cancels the spin, so americium may really have no moment.", "r²SCAN puts the filled 5f levels of americium too high and the empty ones too low, so the real gap may be much wider than r²SCAN's, as it was by 1.5 to 2 eV in our tests of three dioxides.", "r²SCAN can choose the wrong magnetic order, or give one to a crystal that really has none."], "caution": "Some of these results are doubtful; see the notes after them.", "values": {"electron_mass_mₑ": 4.3, "electron_masses_by_direction_mₑ": {"along b": 2.0, "along [101]": 5.2, "along [10−1]": "over 50"}, "electron_density_of_states_mass_mₑ": 5.0, "effective_density_of_conduction_states_at_300_K_per_cm3": 2.8e+20, "conduction_bottom_at": "zone-boundary point k = (0.5, 0.5, 0)", "distance_to_the_next_conduction_band_of_its_spin_eV": 0.17, "distance_to_the_conduction_bottom_of_the_other_spin_eV": 0.08, "hole_mass_mₑ": 5.3, "hole_masses_by_direction_mₑ": {"at 15° from [10−1]": 4.7, "along b": 5.6, "at 15° from [101]": 5.9}, "hole_density_of_states_mass_mₑ": 3.4, "effective_density_of_valence_states_at_300_K_per_cm3": 1.5e+20, "valence_top_at": "Γ", "distance_to_the_next_valence_band_of_its_spin_eV": 0.06, "distance_to_the_valence_top_of_the_other_spin_eV": 0.06}, "structure": {"cell": {"a": 10.293, "b": 5.944, "c": 10.295, "beta": 109.57}, "sites": [["Ba", "4i", 0.1238, 0, 0.3744], ["Ba", "4i", 0.3741, 0, 0.1258], ["Pt", "4i", 0.25, 0, 0.7499], ["Am", "2a", 0, 0, 0], ["Am", "2d", 0, 0.5, 0.5], ["O", "4i", 0.142, 0, 0.8838], ["O", "4i", 0.3591, 0, 0.6215], ["O", "8j", 0.1222, 0.2405, 0.636], ["O", "8j", 0.1267, 0.2581, 0.1376]], "relaxed_in": "r²SCAN", "starting_structure": "a guess, made by putting other elements into another crystal's structure, with its cell estimated from like compounds, by learned potentials and a fit to DFT's volumes"}, "ground_state": {"method": "r²SCAN", "program": "dft", "energy_above_hull_meV_per_atom": 0, "magnetic_order": "ferrimagnetic"}, "notes_on_the_results": {"notes": ["Electrons, whose edge lies at the zone-boundary point k = (0.5, 0.5, 0): 2.03 mₑ along b, 5.18 along [101] and 130 along [10−1], with a harmonic mean of 4.32. Their density-of-states mass, that of one band with both spins which would hold as many carriers as all their valleys do, is 5.02 mₑ. At the edge's own wavevector, the next band of its spin lies 0.30 eV higher. Among the states within 0.1 eV of the edge, that vertical distance falls to about 0.17 eV. The other spin's edge lies about 0.08 eV higher.", "HSE06 puts the valence top at zone-boundary point k = (0.5, 0.5, 0), so the holes' masses may differ from these.", "The gap of these bands, 0.56 eV, is well under HSE06's, 2.09, so their edges may be other states than the real ones, or have other shapes.", "The remaining notes are on the crystal's structure and ground state.", "The crystal's relaxation began in space group Fm-3m with 10 atoms in the primitive cell, and didn't keep that symmetry.", "Its opposed Am moments are equal, as in an antiferromagnet, and it counts as ferrimagnetic only because no symmetry relates their sites.", "Against the structure on which the magnetic orders were first compared, the lowest one's relaxation shifts atoms by up to 0.17 Å."], "on_the_method": {"known_error": "We have no test on magnets or on bands as narrow as its electrons' and holes', whose masses depend strongly on the functional, and whose real carriers often hop as small polarons."}}, "run_times": {"this_property": ["r²SCAN single point with band energies, 6 runs (20 atoms, 256 k-points, spin-polarised): from 3.2 min (bands at 1 k-point) to 6.4 min (bands at 320 k-points) on 16 vCPUs (Intel Xeon), summing to 28 min.", "BoltzTraP2, band interpolation and Boltzmann transport (20 atoms, 15 bands, 495 irreducible k-points): 9 s on 4 vCPUs (Intel Xeon).", "Together these used 7.4 vCPU-hours."]}}